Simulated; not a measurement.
{"formula": "LaNi2GaSn", "space_group": "P4/nmm", "property": "electric field gradients and quadrupole couplings", "method": {"name": "r²SCAN", "program": "our DFT code", "known_error": "In our tests on 74 crystals, 83 quadrupole couplings of various elements lay typically 10% from the measured ones, and within 25% four times in five, though small ones can be far off."}, "notes": ["The gradients are for atoms at rest. Vzz is the tensor's principal value of largest size. A coupling is the size of eQVzz/h, for the isotope's tabulated quadrupole moment Q (Stone, IAEA, INDC(NDS)-0833, 2021). A site's number counts its element's sites in the structure's order.", "Spin–orbit coupling is left out, which can move the gradients at and beside Sn. In our tests it moved some heavy elements' by next to nothing, and Bi's in Bi₂Se₃ by over half."], "caution": "Some of these results are doubtful; see the notes after them.", "values": {"sites": {"La": {"Vzz_1e21_V_per_m2": 1.67, "asymmetry": 0.0, "isotope": "139La", "quadrupole_coupling_size_MHz": 8.3, "highest_NQR_line_MHz": 1.78}, "Ni1": {"Vzz_1e21_V_per_m2": null}, "Ni2": {"Vzz_1e21_V_per_m2": -1.11, "asymmetry": 0.0, "isotope": "61Ni", "quadrupole_coupling_size_MHz": 4.37, "highest_NQR_line_MHz": 2.18}, "Ga": {"Vzz_1e21_V_per_m2": -0.44, "asymmetry": 0.0, "Vzz_axis": "along c", "isotope": "69Ga", "quadrupole_coupling_size_MHz": 1.84, "highest_NQR_line_MHz": 0.918}, "Sn": {"Vzz_1e21_V_per_m2": 2.69, "asymmetry": 0.0}}}, "structure": {"origin_choice": 2, "cell": {"a": 4.377, "c": 9.883}, "sites": [["La", "2c", 0.25, 0.25, 0.2537], ["Ni", "2a", 0.75, 0.25, 0], ["Ni", "2c", 0.25, 0.25, 0.6101], ["Ga", "2b", 0.75, 0.25, 0.5], ["Sn", "2c", 0.25, 0.25, 0.8686]], "relaxed_in": "r²SCAN", "starting_structure": "a calculated one from the Open Quantum Materials Database"}, "ground_state": {"method": "r²SCAN", "program": "our DFT code", "energy_above_hull_meV_per_atom": 25, "magnetic_order": "none"}, "notes_on_the_results": {"notes": ["In 10²¹ V/m², Vzz comes out as +0.17 (asymmetry 0.00) at Ni1. That isn't given as a value, since it changes much with the k-points.", "By Löwdin's projections, Ga's p orbital along the axis of Vzz holds 0.82 electrons, and the two across it 0.77 each on average. These counts move charge from anions to cations, so they compare only between sites with like neighbours, and to about 0.03 electron. In our tests an imbalance of under 0.2 electron followed the gradient poorly.", "The gradient at Ni2 is less sure than the known error says. In our repeats of gradients over 0.3 × 10²¹ V/m² that passed our other checks, our DFT code's and VASP's sizes differed by over a quarter at 17 of 48 sites of Ni and 12 of 44 of Ir, against 4% of all others.", "At La, Ni2 and Sn, a coarser mesh of k-points may change the gradient by up to a quarter, or by 0.04 × 10²¹ V/m² where it is small."]}, "run_times": {"this_property": ["Our DFT code, r²SCAN single point with electric field gradients (10 atoms, 2,028 k-points): 20 s on 16 vCPUs (Intel Xeon).", "Our DFT code, r²SCAN single point with electric field gradients (10 atoms, 968 k-points): 43 s on 4 vCPUs (Intel Xeon).", "Our DFT code, r²SCAN single point (10 atoms, 486 k-points): 46 s on 4 vCPUs (Intel Xeon).", "Together these used 11 vCPU-minutes."]}}